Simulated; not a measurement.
{"formula": "InAlSb2", "space_group": "I-42d", "property": "point defect", "of": {"defect": "Sb vacancy"}, "method": {"name": "DD-RSH-CAM supercell at one k-point, with the atoms held where r²SCAN+rVV10 left them after a search in PBEsol, and corrected for its size", "program": "Our DFT code for the hybrid's energies, with VASP 6.6.1 for the search and the defect's orbitals, our DFT code for the band gap and the permittivities, and pydefect 0.10.1 for the correction", "known_error": "Seven anion vacancies' levels were 0.2 eV from measured ones on average. Those checks against measurement, and any on this hybrid's levels in the notes, took its energies from VASP, and weren't repeated with our DFT code's, which are used here."}, "notes": ["Charges from +3 to −3 were calculated, in a supercell of 48 atoms whose images lie 11.8 Å apart. There, at one mean-value k-point, away from Γ, VASP relaxed 22 defect structures with PBEsol, and then, with r²SCAN+rVV10, the best at each charge that the defect held. A relaxation stops, often at its first step in the second functional, once it is predicted to gain under 4 meV more in the first or 8 meV in the second, and that gain is counted. One that runs out of steps may have up to 50 meV left. The size correction (after Kumagai and Oba) uses a static permittivity of 13.6 to 13.8 by axis.", "Only the nearest neighbours are listed, so longer bonds may be left out.", "The remaining notes are on the crystal's structure and ground state.", "Without spin–orbit coupling, a narrow gap in r²SCAN+rVV10 of a compound of Sb, Te, Hg or Tl can be too wide as well as too narrow.", "With spin–orbit coupling a gap in r²SCAN+rVV10 is usually too narrow, so it needn't be nearer the real one than the gap without."], "caution": "Some of these results are doubtful; see the notes after them.", "structure": {"cell": {"a": 6.335, "c": 12.634}, "sites": [["In", "4a", 0, 0, 0], ["Al", "4b", 0, 0, 0.5], ["Sb", "8d", 0.271, 0.25, 0.125]], "relaxed_in": "r²SCAN+rVV10", "starting_structure": "a calculated one from the Alexandria database"}, "values": {"host_band_gap_eV": 1.42, "stable_charges": [1, -1, -3], "transition_levels": [{"charges": "+1/-1", "above_valence_band_eV": 0.64, "below_conduction_band_eV": 0.78}, {"charges": "-1/-3", "above_valence_band_eV": 1.14, "below_conduction_band_eV": 0.28}]}, "ground_state": {"method": "r²SCAN+rVV10", "program": "our DFT code", "energy_above_hull_meV_per_atom": 0, "magnetic_order": "none"}, "notes_on_the_results": {"notes": ["VASP then ran DD-RSH-CAM on seven of the defect's structures and on the perfect cell, with the atoms held. Those are the states that were stable in r²SCAN or might become so, and the hybrid hasn't tested any other charge. The valence-band top is the perfect cell's highest level, moved by r²SCAN's step from its k-point to the true top, and the gap of 1.4 eV is DD-RSH-CAM's by our DFT code. These values leave out spin–orbit coupling, which narrows the ground state's gap by 0.20 eV. DD-RSH-CAM's share of exact exchange falls from 100% at short range to 8% at long range, which is the inverse of the crystal's electronic permittivity, and is half way between at 0.4 Å. Our DFT code then ran each of VASP's DD-RSH-CAM supercells again, with its own PAW files, starting from VASP's spins, and sought no other spin. The hybrid's energies and forces, the potentials for its size corrections and the perfect cell's levels are all our DFT code's. VASP's runs give only the shapes and heights of the defect's orbitals, which decide whether a state counts, and the atoms' shares of the spin.", "As the Fermi level rises through the gap, the defect's charge goes from +1 to −1, then −3. (+1/−1) lies 0.64 eV above the valence-band top and 0.78 eV below the conduction-band bottom. It takes more than one electron at once (negative U), and there the charge 0 lies 0.12 eV higher. (−1/−3) lies 1.14 eV above the valence-band top and 0.28 eV below the conduction-band bottom. It takes more than one electron at once (negative U), and there the charge −2 lies 0.14 eV higher.", "Counting from the valence-band top, the study from r²SCAN+rVV10's energies, in HSE06's gap of 1.3 eV, has (+1/−1) at 0.56 eV; (−1/−3) at 1.04 eV. That puts (+1/−1) 0.77 eV and (−1/−3) 0.29 eV below HSE06's conduction-band bottom.", "At a charge of +1, its 2 nearest Al (at first 2.67 Å away) move about 0.4 Å outwards, and its 2 nearest In (at first 2.82 Å away) move about 0.6 Å inwards. At a charge of −1, one In atom nearby moves 1.0 Å towards the site, and then has 3 Sb at 2.92 to 3.22 Å and 1 Al at 3.01 Å, while one other In atom moves 0.9 Å towards the site. At a charge of −3, one Al atom nearby moves 1.7 Å towards the site, and then has 1 Al at 2.67 Å, 2 In at 2.84 Å and 2 Sb at 3.10 to 3.18 Å.", "That near the conduction-band bottom, and at so high a charge, (−1/−3) may not lie in the gap at all, given the error of the correction for the cell's size."]}, "run_times": {"this_property": ["Our DFT code, r²SCAN DFPT permittivity and Born charges with their ground state (8 atoms, 5×5×5 k-mesh, further k-points of its own for the field's response): 32 s on 16 vCPUs (AMD EPYC).", "Our DFT code, RPA@r²SCAN dielectric matrix at one q-point with its ground state (8 atoms, 4 k-points, 1,058 empty bands, 150 eV screening cutoff): 20 s on 16 vCPUs (AMD EPYC).", "Our DFT code, DD-RSH-CAM single point (8 atoms, 75 k-points): 44 s on 16 vCPUs (AMD EPYC).", "Our DFT code, DD-RSH-CAM's screened stand-in single point with band energies (8 atoms, 75 k-points, bands at 2 k-points): 54 s on 16 vCPUs (AMD EPYC).", "Our DFT code, r²SCAN single point, 2 runs (8 atoms): 6 s (36 k-points) and 11 s (147 k-points) on 4 vCPUs (AMD EPYC).", "Our DFT code, r²SCAN single point with band energies, 3 runs (8 atoms): from 6 s (36 k-points, bands at 7 k-points) to 11 s (36 k-points, bands at 39 k-points) on 4 vCPUs (AMD EPYC), summing to 26 s.", "Our DFT code, HSE06 single point with band energies (8 atoms, 75 k-points, bands at 2 k-points): 57 s on 16 vCPUs (AMD EPYC).", "Our DFT code, r²SCAN DFPT Γ-point phonons, permittivity and Born charges with their ground state (8 atoms, 5×5×5 k-mesh, further k-points of its own for the field's response): 41 s on 16 vCPUs (AMD EPYC).", "pydefect, finite-size charge corrections, 37 runs: 2 to 4 s each on 4 vCPUs, summing to 90 s.", "Our DFT code, DD-RSH-CAM single point of a supercell, 8 runs (1 k-point): from 88 s (47 atoms) to 7.6 min (47 atoms, spin-polarised) on 4 vCPUs (Intel Xeon), summing to 33 min.", "Its runs, timed or not, include those on the perfect crystal, and the semilocal search for the defect's structures."]}}